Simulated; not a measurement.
{"formula": "U3Si", "space_group": "I4/mcm", "property": "relaxed structure and ground state", "method": {"name": "vdW-DF3-opt2", "program": "VASP 6.6.1", "in_general": "The crystal is relaxed with density functional theory in VASP, a plane-wave PAW code, using vdW-DF3-opt2, a nonlocal van der Waals functional, with spin. DFT starts from a learned potential's guess (PET-MAD or PET-OMat) where that lies near the starting structure, and from the starting structure too where the guess goes far. A few collinear magnetic orders are tried wherever a moment survives, and the relaxation keeps the starting symmetry unless such an order lowers it. All this is at 0 K, for perfectly ordered crystals, without zero-point energy, spin–orbit coupling or a Hubbard U. VASP gives the energies, forces and stresses, and our own optimiser moves the atoms and the cell, with the stress corrected for the finite cutoff.", "caveats": ["Spin–orbit coupling, which is left out, splits the 5f bands of uranium, and DFT can miss strong correlation in them, so the real states at the Fermi level may be quite different."]}, "notes": ["Uranium has no stable isotope, so this crystal is radioactive."], "values": {"volume_Å3_per_atom": 18.97, "density_g_per_cm3": 16.24, "formation_energy_eV_per_atom": -0.24, "band_gap_eV": 0.0, "magnetic_order": "none"}, "structure": {"cell": {"a": 5.969, "c": 8.519}, "sites": [["U", "4b", 0, 0.5, 0.25], ["U", "8h", 0.2224, 0.7224, 0], ["Si", "4a", 0, 0, 0.25]], "relaxed_in": "vdW-DF3-opt2", "starting_structure": "a measured one from the Crystallography Open Database", "before_relaxation": {"space_group": "I4/mcm", "cell": {"a": 6.033, "c": 8.69}, "sites": [["U", "4b", 0, 0.5, 0.25], ["U", "8h", 0.226, 0.726, 0], ["Si", "4a", 0, 0, 0.25]]}}, "measured": ["Measured at an unlisted temperature: a = 6.033 Å and c = 8.690 Å (Kimmel and Nadiv, Acta Crystallographica B 31, 1351, 1975; COD 2106537). The relaxed volume is 4.0% smaller. In the measured cell, the relaxed fractional coordinates put every atom within 0.04 Å of its measured place."], "notes_on_the_results": {"notes": ["Relaxed U₃Si: space group I4/mcm, 8 atoms in the primitive cell, 18.97 Å³ per atom, 16.24 g/cm³", "Neighbours: U1 has 8 U (4 at 2.84 and 4 at 3.17 Å) and 4 Si at 2.98 Å [cuboctahedron]. U2 has 8 U (2 at 2.84, 4 at 3.00 and 2 at 3.17 Å) and 4 Si at 3.01 Å [cuboctahedron]. Si has 12 U (4 at 2.98 and 8 at 3.01 Å) [cuboctahedron].", "Formation energy: −0.240 eV per atom, from α-U (space group Cmcm) and Si (space group Fd-3m).", "Magnetism: no moments. No lower state came from starting with parallel spins.", "Band gap (vdW-DF3-opt2): none, so it is a metal. The density of states at the Fermi level, averaged over about 0.1 eV, is 2.12 per eV per atom. Spin–orbit coupling, which is left out, splits the 5f bands of uranium, and DFT can miss strong correlation in them, so the real states at the Fermi level may be quite different."]}, "run_times": {"this_calculation": ["VASP, vdW-DF3-opt2 single point, 4 runs (8 atoms): from 48 s (3×3×3 k-mesh, spin-polarised, light settings) to 2.5 min (200 k-points, spin-polarised, light settings) on 16 vCPUs (AMD EPYC), summing to 6.8 min.", "The learned potential PET-OMat, finite-difference Hessian to precondition DFT's relaxation (8 atoms): 11 s on 4 vCPUs (AMD EPYC).", "VASP, vdW-DF3-opt2 relaxation (8 atoms, 5×5×5 k-mesh, 5 steps): 5.0 min on 16 vCPUs (AMD EPYC).", "VASP, vdW-DF3-opt2 single point with band energies (8 atoms, 7×7×7 k-mesh, bands at 94 k-points): 2.4 min on 16 vCPUs (AMD EPYC).", "Together these used 3.8 vCPU-hours."]}}